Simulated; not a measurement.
{"formula": "MnSnF4", "space_group": "P-1", "property": "effective masses", "method": {"name": "r²SCAN+U without spin–orbit coupling or phonons, as the bare bands' conductivity masses, averaged over each edge's carriers at 300 K", "program": "The DFT code and BoltzTraP2 26.3.1"}, "notes": ["A carrier's mass is the harmonic mean over directions.", "The distance to the next band is the least at one k-point, among the states within 0.1 eV of the edge.", "Spin–orbit coupling on its heavy atoms can change the masses markedly.", "The moments are held in their order, which a real crystal may have lost at 300 K. Another order, even of nearly the same energy, can halve or double a heavy mass.", "These masses can depend strongly on the U, and with the same U two codes differed by a quarter in one of our tests. Real carriers in such a crystal may hop as small polarons, which are left out.", "The remaining notes are on the crystal's structure and ground state.", "In our tests on five chlorides and bromides, the gap in r²SCAN with a U was up to 1.5 eV too narrow. We have tested no fluoride, whose gap may be several eV too narrow.", "r²SCAN+U can choose the wrong magnetic order, or give one to a crystal that really has none."], "caution": "Some of these results are doubtful; see the notes after them.", "values": {"electron_mass_mₑ": 0.67, "electron_masses_by_direction_mₑ": {"at 8° from c": 0.48, "at 22° from [110]": 0.81, "at 13° from [1−10]": 0.85}, "electron_density_of_states_mass_mₑ": 0.68, "effective_density_of_conduction_states_at_300_K_per_cm3": 1.4e+19, "distance_to_the_next_conduction_band_of_its_spin_eV": 0.61, "hole_mass_mₑ": 6.3, "hole_masses_by_direction_mₑ": {"at 24° from [01−1]": 2.8, "along a": 12, "at 15° from [011]": 38}, "hole_density_of_states_mass_mₑ": 11, "effective_density_of_valence_states_at_300_K_per_cm3": 8.9e+20, "distance_to_the_next_valence_band_of_its_spin_eV": 0.0}, "structure": {"cell": {"a": 5.192, "b": 5.552, "c": 6.847, "alpha": 71.22, "beta": 70.49, "gamma": 89.35}, "sites": [["Mn", "1a", 0, 0, 0], ["Mn", "1e", 0.5, 0.5, 0], ["Sn", "2i", 0.2253, 0.7336, 0.5615], ["F", "2i", 0.0246, 0.9883, 0.3095], ["F", "2i", 0.173, 0.4597, 0.3108], ["F", "2i", 0.2303, 0.3664, 0.8691], ["F", "2i", 0.3569, 0.8411, 0.8656]], "relaxed_in": "r²SCAN+U (U = 1.7 eV on Mn)", "starting_structure": "a calculated one from the Alexandria database"}, "ground_state": {"method": "r²SCAN+U", "program": "dft", "energy_above_hull_meV_per_atom": 16, "magnetic_order": "antiferromagnetic"}, "notes_on_the_results": {"notes": ["The magnetic cell is twice as large as the crystal's primitive cell. That folds the bands, so the next band can be the same one, brought from another wavevector."], "on_the_method": {"known_error": "We have no test on magnets or on bands as narrow as its holes', whose masses depend strongly on the functional and the U, and whose real carriers often hop as small polarons."}}, "run_times": {"this_property": ["r²SCAN+U single point with band energies, 5 runs (24 atoms, 147 k-points, spin-polarised): from 41 s (bands at 82 k-points) to 80 s (bands at 320 k-points) on 16 vCPUs (AMD EPYC), summing to 5.2 min.", "BoltzTraP2, band interpolation and Boltzmann transport (24 atoms, 12 bands, 597 irreducible k-points): 12 s on 4 vCPUs (AMD EPYC).", "Together these used 85 vCPU-minutes."]}}